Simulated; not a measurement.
{"material": "amorphous In₉Se₉₁", "nominal_atomic_percent": {"In": 9.0, "Se": 91.0}, "how_its_cells_were_made": "A learned potential (a NEP) cooled 6 melts of about 100 atoms (starting temperature 1200 K) at 0.7 K/ps, under 0.3 GPa, and another, PET-MAD, annealed them. VASP, in r²SCAN+rVV10 without spin, then relaxed each glass's atoms and volume at 0 K. The melts were cooled under a load, which was chosen to bring six trial glasses near their measured densities. So fast a quench leaves more disorder than a real glass has, and the composition may really crystallise or unmix.", "cell": "Number 5 of 6. One cell's values scatter about the glass's.", "atoms_in_the_cell": {"In": 10, "Se": 93}, "structure": {"method": "A learned potential's quench, last relaxed in r²SCAN+rVV10 by our DFT code.", "cubic_cell_side_angstrom": 14.639, "positions_angstrom": {"In": [[14.13, 6.72, 8.13], [0.88, 10.78, 13.96], [14.52, 7.32, 0.02], [12.79, 14.3, 9.55], [4.29, 12.69, 12.99], [0.45, 14.13, 12.28], [0.9, 11.67, 9.77], [1.13, 8.43, 10.89], [13.58, 2.77, 11.7], [12.58, 6.39, 11.81]], "Se": [[11.41, 5.94, 8.08], [1.37, 2.11, 12.63], [4.68, 0.05, 1.85], [12.53, 12.22, 4.19], [12.28, 10.94, 1.21], [7.35, 7.38, 9.94], [14.17, 5.53, 5.79], [8.69, 6.19, 13.23], [8.76, 3.78, 7.86], [7.37, 10.08, 3.12], [9.24, 10.62, 1.82], [12.57, 0.4, 12.12], [0.29, 5.94, 10.59], [12.22, 12.96, 0.05], [11.72, 12.07, 8.74], [0.9, 7.65, 2.4], [6.14, 14.44, 5.42], [9.53, 13.92, 10.13], [1.85, 7.81, 7.25], [2.35, 2.59, 10.5], [1.94, 8.45, 13.36], [7.31, 7.86, 12.18], [8.96, 10.04, 14.14], [9.82, 14.6, 3.87], [1.36, 13.04, 5.11], [4.31, 2.79, 7.31], [6.42, 13.49, 10.15], [5.72, 10.04, 0.55], [4.19, 13.94, 10.76], [12.47, 8.32, 13.46], [7.97, 1.25, 3.09], [5.26, 8.19, 4.82], [12.33, 8.49, 4.97], [14.32, 4.73, 0.29], [4.83, 5.26, 11.23], [5.93, 8.06, 7.09], [13.87, 3.14, 9.15], [12.32, 2.67, 5.24], [9.95, 5.06, 3.78], [10.23, 6.75, 2.22], [13.36, 8.91, 9.6], [5.15, 5.87, 7.61], [10.68, 5.55, 10.23], [7.95, 11.67, 12.77], [3.97, 8.94, 1.66], [1.3, 5.31, 2.51], [2.77, 10.0, 9.7], [7.25, 7.72, 3.65], [1.29, 0.62, 2.52], [2.1, 9.52, 4.78], [6.18, 11.26, 7.1], [14.2, 1.33, 1.09], [4.59, 2.9, 10.92], [7.64, 12.73, 5.95], [9.95, 13.0, 12.23], [11.15, 10.56, 5.04], [10.14, 8.11, 7.56], [9.37, 8.72, 9.57], [3.59, 4.98, 2.16], [4.99, 10.23, 12.89], [0.82, 14.21, 9.54], [6.15, 13.59, 0.22], [1.88, 5.86, 5.91], [13.57, 10.76, 8.05], [6.61, 4.43, 4.97], [7.38, 5.84, 0.46], [8.28, 2.88, 5.75], [4.8, 13.37, 3.74], [6.74, 11.31, 9.39], [12.02, 1.86, 8.46], [1.51, 2.36, 4.11], [14.04, 11.58, 11.97], [10.71, 0.87, 5.82], [12.37, 4.28, 13.43], [12.32, 7.71, 2.76], [4.65, 3.19, 4.94], [7.05, 0.62, 13.41], [3.83, 5.13, 14.4], [2.05, 13.17, 14.23], [2.52, 11.35, 6.22], [9.18, 0.89, 14.34], [3.64, 6.16, 9.41], [13.8, 13.25, 5.94], [14.62, 10.69, 1.75], [0.95, 1.81, 6.31], [3.03, 0.89, 6.98], [7.49, 2.44, 9.34], [5.89, 4.07, 14.54], [2.75, 10.69, 2.7], [8.83, 2.54, 1.32], [12.24, 0.15, 1.58], [9.03, 1.59, 10.82], [11.65, 3.42, 3.2]]}}, "density": {"method": "The volume that VASP's r²SCAN+rVV10 gave after the learned potential's quench.", "known_error": "It was about 4% under the measured density in 32 chalcogenide glasses and films.", "g_per_cm3": 4.5}, "thermal_conductivity": {"method": "Calculated by the harmonic theory of Allen and Feldman, in r²SCAN+rVV10 without spin, by our plane-wave PAW DFT code. That relaxed the cell's atoms again at its volume, to 0.003 eV/Å, and found its force constants by perturbation theory, at 300 eV and Γ. They were interpolated to 4×4×4 wavevectors, with the long-ranged forces of the Born charges. A mode's diffusivity sums its couplings to the others by the heat flux, and we gave that sum's delta function a Gaussian's standard deviation of 0.34 meV, which is four spacings of the lower half of the modes. The modes have Bose–Einstein statistics, and the structure is frozen at every temperature. Anharmonicity, the long free paths of sound waves, any electrons' heat and a film's interfaces are left out.", "known_error": "It usually reads low, and it failed its check on changes. For about 35 chalcogenide glasses and films at room temperature, it gave a median of about 0.75 of the measured value, and 0.6 to 1.15 for eight in ten. Most bulk selenides read about 0.7, as did Ge₂Sb₂Te₅, the best-measured film, while one laboratory's films and two Te-rich glasses mostly read high. It followed the changes among bulk Ge–Ga–Se glasses, but among like tellurides it did worse than assuming none. Other temperatures are unchecked, and many such glasses soften or crystallise below 600 K.", "at_300_k_w_per_m_k": 0.143, "along_x_y_and_z_at_300_k_w_per_m_k": [0.128, 0.146, 0.155], "by_temperature_w_per_m_k": {"100 K": 0.132, "150 K": 0.138, "200 K": 0.141, "250 K": 0.142, "300 K": 0.143, "400 K": 0.144, "500 K": 0.144, "600 K": 0.144}}, "dielectric_response": {"method": "Perturbation theory in r²SCAN+rVV10 by our DFT code, on one shifted k-point, with the ions' part from the harmonic modes at Γ. One soft mode can dominate that part in a cell.", "known_error": "These weren't checked against measurements, and defect levels in a quenched cell's gap can inflate them. In 99 chalcogenide cells the electronic constant was a median 6% above that of a method in VASP, and the static one 9%.", "electronic_dielectric_constant": 7.9, "static_dielectric_constant": 11.6, "mean_born_charges_e": {"In": 2.7, "Se": -0.29}}, "run_times": ["r²SCAN+rVV10 relaxation, perturbation theory with a field and Allen–Feldman sums in our DFT code (103 atoms): 1,342 s on 16 vCPUs (AMD EPYC)."]}